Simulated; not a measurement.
{"formula": "Rb3Ce2PaTe6", "space_group": "C2/m", "property": "Bader charges", "method": {"name": "r²SCAN+rVV10, with Bader's analysis of the density", "program": "our DFT code", "known_error": "In our tests on over 100 crystals, our DFT code's and VASP's mean charges of an element differed by 0.01 e in the median, and by about 0.3 e at most, in perchlorates, where our DFT code's match a calculation with all the electrons."}, "notes": ["A Bader charge is not an oxidation state: in a salt it's usually smaller, and in an alloy it also counts how the atoms share the space.", "Our own script averages the atoms' charges, and gives any maximum of the density on a bond between two like atoms of a non-metal or metalloid to those atoms.", "Electrons between the atoms, as in an electride, count as an atom's unless the density has a maximum there.", "The values leave out spin–orbit coupling.", "The remaining notes are on the crystal's structure and ground state.", "Few compounds of Pa have been made, so a missing competing phase is likelier than usual.", "r²SCAN leaves the 4f electron of trivalent Ce at the Fermi level, which can make an insulator a metal. A partly filled 4f shell has several states in r²SCAN, and a calculation can end in one that is up to 0.1 eV per atom above the lowest.", "A partly filled 5f shell has several states in r²SCAN, and a calculation can end in one that is up to 0.1 eV per atom above the lowest, with another gap and another ranking of the magnetic orders. In our tests, r²SCAN's volumes for metals with moments on uranium, plutonium or americium ran from 6% too small to 15% too large.", "The ground state's moments on protactinium are the spins alone, without the orbital moments that spin–orbit coupling brings. The real moments on protactinium, and their order, may be quite different, and in many such metals they vanish.", "DFT can miss strong correlation in the 5f bands of protactinium, so the real states at the Fermi level may be quite different.", "r²SCAN+rVV10 can give a metal moments that are too large, or that the real one lacks, and can choose the wrong order."], "caution": "The crystal's structure or ground state is in some doubt; see the notes after the results.", "structure": {"cell": {"a": 8.043, "b": 13.932, "c": 8.85, "beta": 107.62}, "sites": [["Rb", "2a", 0, 0, 0], ["Rb", "4g", 0, 0.3311, 0], ["Ce", "4h", 0, 0.1659, 0.5], ["Pa", "2d", 0, 0.5, 0.5], ["Te", "4i", 0.2435, 0, 0.7095], ["Te", "8j", 0.2327, 0.3363, 0.7082]], "relaxed_in": "r²SCAN+rVV10", "starting_structure": "a calculated one from the Alexandria database"}, "values": {"mean_charges_e": {"Rb": 0.78, "Ce": 1.68, "Pa": 1.87, "Te": -1.26}, "mean_basin_volumes_Å3": {"Rb": 30.0, "Ce": 23.6, "Pa": 24.8, "Te": 51.8}}, "ground_state": {"method": "r²SCAN+rVV10", "program": "our DFT code", "energy_above_hull_meV_per_atom": 11, "magnetic_order": "ferromagnetic", "kind_of_order_is_decided_in_this_method": false}, "notes_on_the_results": {"notes": ["The remaining notes are on the crystal's structure and ground state.", "The magnetic order is undecided, since an order that lay near or below parallel spins in rougher runs has no final run on this structure.", "A distortion to a lower symmetry shifts atoms by up to 0.01 Å, which is averaged out in the structure that is given."]}, "run_times": {"this_property": ["Our DFT code, r²SCAN+rVV10 single point with Bader charges, with its SCF unconverged (24 atoms, 144 k-points, spin-polarised): 56 min on 16 vCPUs (Intel Xeon).", "Our DFT code, r²SCAN+rVV10 single point with Bader charges (24 atoms, 144 k-points, spin-polarised): 3.0 h on 32 vCPUs (Intel Xeon).", "Together these used 111 vCPU-hours."]}}